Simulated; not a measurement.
{"series": "Ir(C2H4)2*, on the clean faces of conductors", "what_changes": "the face", "about": "These values are gathered from the members' own records, and the series may have further members that aren't given here. A pair of members is compared in the methods that have both. The methods disagree on it if two put it in opposite orders, each by more than any stated margin, and it's otherwise too close to tell if one is within that margin. Signs are counted likewise. A percentage is null where the mean size is within the margin. Agreement between methods doesn't show that they're right.", "quantities": [{"quantity": "the energy of Ir(solid) + 4 CH4(g) → Ir(C2H4)2* + 4 H2(g), in eV", "methods_and_checks": ["Plane-wave PAW DFT. rev-vdW-DF2 made the structures and vibrations, from starts that learned potentials proposed, and r²SCAN+rVV10, optB88-vdW and RPBE are single points on those structures. optB88-vdW is close kin to rev-vdW-DF2, so their agreement shows little, and RPBE has no dispersion, so it binds large fragments too weakly. A star marks what is adsorbed. Each fragment is alone in its cell on a clean face, where a film that grows is crowded and rough. Energies are electronic, with no zero-point energy unless they say so. Against 9 binding energies of H, O and small molecules on Ru, Rh and Ir, derived from measurements, the mean absolute error was 0.33 eV (29% of the mean size) in rev-vdW-DF2, 0.49 (43%) in r²SCAN+rVV10, 0.33 (29%) in optB88-vdW and 0.29 (25%) in RPBE. In rev-vdW-DF2, all of them were too strong. RPBE's error is mostly that of NH₃ and two alkanes, which it binds too weakly or not at all. In rev-vdW-DF2, 7 differences between them of over 0.2 eV (0.61 on average) were 25% off, and 100% had the right sign. So rev-vdW-DF2 missed our pass mark (0.2 eV and 25%, with differences under 50% off and 85% right in sign). Trends between faces are barely tested. No measured case had a halogen, a precursor or a large ligand, or was on Mo or a compound. In all 26 whole reactions that were checked against tabulated enthalpies (of metal halides, carbonyls and RuO₄), all four methods put the way from the gaseous precursor to the film too far uphill, by a mean 1.6 to 1.9 eV a molecule (47% to 57% of the mean size). Their spread doesn't show this error, and how it's shared among the steps is unknown."], "members": [{"member": "Ir(100)", "note": "It is 0.21 eV higher in rev-vdW-DF2 in the lowest pose found with no bond past the usual limit.", "rev-vdW-DF2": 2.18, "r²SCAN+rVV10": 2.22, "optB88-vdW": 2.17, "RPBE": 3.57}, {"member": "Ir(111)", "rev-vdW-DF2": 3.33, "r²SCAN+rVV10": 3.43, "optB88-vdW": 3.25, "RPBE": 4.62}, {"member": "Ir(211)", "rev-vdW-DF2": 1.91, "r²SCAN+rVV10": 1.92, "optB88-vdW": 1.94, "RPBE": 3.41}, {"member": "IrSi(011)", "rev-vdW-DF2": 2.85, "r²SCAN+rVV10": 2.92, "optB88-vdW": 2.86, "RPBE": 3.88}], "agreement": {"margin": 0.05, "all methods but RPBE": {"on_each_member's_sign": {"agree": 4, "disagree": 0}, "on_each_pair's_order": {"agree": 6, "disagree": 0}}, "all methods": {"on_each_member's_sign": {"agree": 4, "disagree": 0}, "on_each_pair's_order": {"agree": 6, "disagree": 0}}, "r²SCAN+rVV10 against rev-vdW-DF2": {"on_each_member's_sign": {"agree": 4, "disagree": 0}, "on_each_pair's_order": {"agree": 6, "disagree": 0}, "mean_difference": 0.055, "mean_absolute_difference_as_percent_of_the_mean_size": 2.1, "mean_absolute_difference_in_changes_between_members_as_percent_of_their_mean_size": 6.1}, "optB88-vdW against rev-vdW-DF2": {"on_each_member's_sign": {"agree": 4, "disagree": 0}, "on_each_pair's_order": {"agree": 6, "disagree": 0}, "mean_difference": -0.0125, "mean_absolute_difference_as_percent_of_the_mean_size": 1.3, "mean_absolute_difference_in_changes_between_members_as_percent_of_their_mean_size": 7.1}, "RPBE against rev-vdW-DF2": {"on_each_member's_sign": {"agree": 4, "disagree": 0}, "on_each_pair's_order": {"agree": 6, "disagree": 0}, "mean_difference": 1.3, "mean_absolute_difference_as_percent_of_the_mean_size": 50.7, "mean_absolute_difference_in_changes_between_members_as_percent_of_their_mean_size": 30.6}}}]}